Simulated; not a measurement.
{"material": "A free film of tetragonal (P4₂/nmc) Hf0.5Zr0.5O2 with (001) faces, 6 layers of cations thick, at its crystal's own lattice, with 2 × (NH3 taken up) on each face of the cell", "series": ["A free film of tetragonal (P4₂/nmc) Hf0.5Zr0.5O2 with (001) faces, 6 layers of cations thick, at its crystal's own lattice, with both faces ended alike. What changes is the ending.", "A free film of a compound in the phase tetragonal (P4₂/nmc) with (001) faces, 6 layers of cations thick, at its crystal's own lattice, with 2 × (NH3 taken up) on each face of the cell. What changes is the compound.", "A free film of Hf0.5Zr0.5O2 with faces that come from the fluorite cube's {100}, 6 layers of cations thick, at its crystal's own lattice, with 2 × (NH3 taken up) on each face of the cell. What changes is the phase and its face.", "A free film of tetragonal (P4₂/nmc) Hf0.5Zr0.5O2 with (001) faces, 6 layers of cations thick, at its crystal's own lattice, with n × (NH3 taken up) on each face of the cell. What changes is the number n."], "method": "Plane-wave PAW DFT in VASP 6.6.1, with static nuclei and a 600 eV cutoff, on a neutral periodic film of Zr6Hf6O24H12N4 with 14 Å of vacuum and a dipole correction. It was cut from the crystal's r²SCAN+rVV10 structure (indexed on a cell of 3.580, 3.580 and 5.181 Å at 90.0°, 90.0° and 90.0°), with a face of 5.063 × 5.063 Å at 90.0°. Hf and Zr fill alternate planes, which cross the film. Energies are on a 2×2 k-mesh that is shifted off Γ. Levels are on a 2×2 one with Γ, which can miss a band's edge, and so are HSE06's energies, as differences from r²SCAN+rVV10's. One-shot HSE06 is HSE06's energy and levels on r²SCAN+rVV10's orbitals, without self-consistency. There is no vibrational energy, substrate or electrode. The learned potential PET-MAD, with an electrostatic term of ours, relaxed 753 arrangements of a face on 1 cut of the crystal, with the inside held, and then 60 whole films. It also relaxed 7 starts made from the forms that like films take at another thickness or strain, in a smaller cell or in a like compound, or from its own with Hf and Zr exchanged. With steps from PET-MAD, r²SCAN+rVV10 relaxed 4 structures, and this is the lowest that keeps the phase. The others ended -0.49, -0.53 and -1.03 eV from it. One that only DFT keeps may have little or no barrier against leaving its phase. No larger cell was searched, and no other phase unless this film or a like one fell into it. Every atom was free, with no symmetry. The other functionals' values are single points on that structure and on its crystal's. By our own marks, a film keeps its phase if at most a twentieth of its middle layers' bonds break, as few are new, and as vectors they lie within 0.3 Å of the crystal's on average, and keep 40% of the differences between their lengths. A bond that moves by over 1.2 Å counts as broken.", "known_errors": ["r²SCAN+rVV10's adsorption energies of water, with no vibrations, against 10 heats measured on oxides' powders: 39% off on average (our mark is 25%), and 10 are too large in size; the changes between them are 59% off (mark 50%), and 26 of 33 go the right way. This missed our marks.", "r²SCAN+rVV10's adsorption energies of water and ammonia, with no vibrations, against 6 from thermal desorption off single faces of TiO2 and MgO: 24% off on average (our mark is 25%), and 5 are too large in size; the changes between them are 40% off (mark 50%), and 6 of 6 go the right way. This met our marks.", "r²SCAN+rVV10's surface energies with water, against 7 measured on powders: 62% off on average (our mark is 25%), and 0 are too large in size; the changes between them are 92% off (mark 50%), and 13 of 17 go the right way. This missed our marks.", "The crystals' ionisation energies in HSE06, one-shot or self-consistent, against 9 from photoemission on oxides and GaN: 7% off on average (our mark is 10%), and 3 are too large in size; the changes between them are 71% off (mark 50%), and 24 of 27 go the right way. This missed our marks.", "A search with twice the effort, from another seed, found a lower form, by over 0.02 J/m², in 3 of 34 films with an ending or moved ions that keep their phase. The largest gain was 0.09 J/m², or 8% of their mean surface energy.", "The records give the forms so found, but a film with no such start may have missed as much.", "With hydrogen on the faces, the levels depend on which of several nearly tied arrangements is lowest. In 33 of our first 94 watered films with several forms, those within 0.1 eV of each other differed by over 0.5 eV in the vacuum's step, and by up to 1.9 eV, or 30% of an ionisation energy.", "In PBEsol, Quantum ESPRESSO's energies for each area differ from VASP's by 1.1% on average, in 82 of our bare films.", "On average over the 306 of our bare Hf0.5Zr0.5O2 films that had both, one-shot HSE06 differs from self-consistent HSE06 by 0.2% in the energy for each area, +0.05 eV (+0.6%) in the ionisation energy and +0.13 eV (+2.4%) in the gap."], "doubts": ["Some of these results are doubtful; see the notes after them."], "thickness_at_the_crystal's_density_nm": 1.55, "r²SCAN+rVV10_phase": "Of the 48 bonds that its middle has as cut, it has broken 0, and it has made 0 new. As vectors they lie 0.03 Å from the crystal's, and have 113% of the differences between their lengths. The coordination there is 6.4. So it keeps its phase. It is only metastable, as another film that was found lies 1.03 eV a cell (85 meV per cation) lower in r²SCAN+rVV10, at the same lattice. Of the 48 bonds that that one's middle has as cut, it has broken 6, and it has made 0 new. As vectors they lie 0.54 Å from the crystal's, and have 160% of the differences between their lengths. The coordination there is 6.5. So it has left its phase, as it was cut. Of the compound's crystals that we calculated, each turned and strained to fit, the nearest to its middle is monoclinic (P2₁/c), with the atoms a root-mean-square 0.19 Å off, and the next is non-polar orthorhombic (Pbcn), at 0.32 Å. That is no close fit.", "energies": {"about": "The film's energy over that of its crystal and the gases, for the area of its two faces, so it's their mean. The cell takes up 4 NH3, as free molecules at 0 K.", "surface_energy_J_per_m2": {"r²SCAN+rVV10": 0.559, "r²SCAN": 0.53, "PBEsol": 0.433, "LDA": 0.199, "one-shot HSE06": 0.644, "HSE06": 0.638, "spread_as_percent_of_the_main_value": 80}, "the_compound's_usual_phase": "monoclinic (P2₁/c)", "the_film's_energy_over_that_phase's_crystal_and_the_gases_meV_per_cation": {"r²SCAN+rVV10": 243.7, "r²SCAN": 255.0, "PBEsol": 222.1, "LDA": 137.5, "one-shot HSE06": 297.2, "HSE06": 294.4}, "its_own_crystal's_part_of_that_meV_per_cation": {"r²SCAN+rVV10": 94.5, "r²SCAN": 113.7, "PBEsol": 106.7, "LDA": 84.5, "one-shot HSE06": 125.5, "HSE06": 124.3}, "coverage": "7.80 × (NH3 taken up) per nm²", "energy_of_the_change_from_the_bare_film_eV": {"for": "each (NH3 taken up)", "r²SCAN+rVV10": -0.914, "r²SCAN": -0.717, "PBEsol": -0.769, "LDA": -1.204, "one-shot HSE06": -0.523, "HSE06": -0.528, "methods_agree_on_the_sign": "yes"}}, "r²SCAN+rVV10_stress": {"about": "The film's stress beyond its crystal's, as the mean of its two faces. It's positive where a face would shrink, and x is along the cell's first axis.", "surface_stress_N_per_m": {"xx": -0.46, "yy": -0.55, "xy": -4.31}}, "levels_eV": {"the_top's_vacuum_over_the_bottom's": {"r²SCAN+rVV10": 0.0, "r²SCAN": 0.0, "PBEsol": 0.0, "LDA": 0.0, "HSE06": 0.0}, "about_the_edges": "Against the vacuum beside each face. The film's own edges are its last filled and first empty levels, wherever in the film they lie. The crystal's edges are those of the bulk, placed by the mean potential at the middle layers' cations, so they leave out surface states and confinement.", "the_film's_own_edges": {"r²SCAN+rVV10": {"top": {"ionisation_energy": 4.39, "electron_affinity": 0.55}, "bottom": {"ionisation_energy": 4.39, "electron_affinity": 0.55}, "gap": 3.84}, "one-shot HSE06": {"top": {"ionisation_energy": 5.15, "electron_affinity": 0.64}, "bottom": {"ionisation_energy": 5.14, "electron_affinity": 0.63}, "gap": 4.51}, "HSE06": {"top": {"ionisation_energy": 5.04, "electron_affinity": 0.64}, "bottom": {"ionisation_energy": 5.04, "electron_affinity": 0.64}, "gap": 4.4}}, "the_crystal's_edges": {"r²SCAN+rVV10": {"top": {"ionisation_energy": 4.68, "electron_affinity": -0.12}, "bottom": {"ionisation_energy": 4.68, "electron_affinity": -0.13}, "gap": 4.81}, "one-shot HSE06": {"top": {"ionisation_energy": 5.4, "electron_affinity": -0.64}, "bottom": {"ionisation_energy": 5.39, "electron_affinity": -0.64}, "gap": 6.03}, "HSE06": {"top": {"ionisation_energy": 5.33, "electron_affinity": -0.61}, "bottom": {"ionisation_energy": 5.32, "electron_affinity": -0.62}, "gap": 5.94}}, "change_in_the_crystal's_ionisation_energy_from_the_bare_film_as_the_faces'_mean": {"r²SCAN+rVV10": -3.54, "one-shot HSE06": -3.53, "HSE06": -3.62, "methods_agree_on_the_sign": "yes"}}, "r²SCAN+rVV10_structure": {"about": "Coordinations are Hoppe's effective ones, with their weighted bond lengths. An anion's charge is Bader's, with its hydrogens'. A face's anions are those down to 1.2 Å under its outer layer of cations.", "space_group_within_0.05_A": "Pc", "its_cut_leaves_two_like_faces": true, "the_crystal": {"coordination": 6.7, "bond_A": 2.15, "bader_charge_e": 2.68, "anions": ["8 O on 4 cations at 2.22 Å, -1.34 e"]}, "layers_of_cations_from_the_top": {"coordination": [5.6, 6.1, 6.4, 6.4, 6.1, 5.5], "bond_A": [2.105, 2.126, 2.137, 2.137, 2.126, 2.105], "bader_charge_e": [2.62, 2.67, 2.67, 2.67, 2.67, 2.62]}, "spacings_between_them_A": [2.605, 2.608, 2.604, 2.609, 2.605], "their_changes_from_the_crystal's_percent": [0.6, 0.7, 0.5, 0.7, 0.6], "each_face's_anions_and_any_foreign_ones_inside": {"top": ["2 NH3 on 1 cation at 2.43 Å, +0.02 e", "2 O on 2 cations at 2.06 Å, -1.30 e", "2 O on 4 cations at 2.23 Å, -1.33 e"], "bottom": ["2 NH3 on 1 cation at 2.43 Å, +0.02 e", "2 O on 2 cations at 2.06 Å, -1.30 e", "2 O on 4 cations at 2.23 Å, -1.33 e"]}, "cell_A": [[5.063, 0.0, 0.0], [0.0, 5.063, 0.0], [0.0, 0.0, 32.8]], "fractional_positions": {"H": "0.3744 0.4490 0.7864; 0.8881 0.9456 0.7825; 0.3444 0.1434 0.7672; 0.8427 0.6402 0.7642; 0.1029 0.3609 0.7605; 0.6047 0.8658 0.7593; 0.6050 0.3660 0.2408; 0.1035 0.8613 0.2396; 0.8431 0.1404 0.2358; 0.3448 0.6435 0.2329; 0.8885 0.4458 0.2175; 0.3751 0.9490 0.2136", "N": "0.3036 0.3383 0.7631; 0.8050 0.8360 0.7602; 0.8054 0.3362 0.2399; 0.3042 0.8386 0.2369", "O": "0.7984 0.3125 0.7272; 0.2939 0.8180 0.7272; 0.2444 0.2662 0.6695; 0.7406 0.7610 0.6691; 0.7453 0.2557 0.6495; 0.2313 0.7646 0.6494; 0.2389 0.2588 0.5886; 0.7389 0.7547 0.5884; 0.7413 0.2555 0.5706; 0.2370 0.7577 0.5706; 0.2397 0.2561 0.5087; 0.7421 0.7596 0.5087; 0.7422 0.2596 0.4914; 0.2397 0.7562 0.4914; 0.2377 0.2582 0.4294; 0.7418 0.7559 0.4294; 0.7397 0.2552 0.4117; 0.2395 0.7593 0.4115; 0.2320 0.2649 0.3506; 0.7461 0.7558 0.3506; 0.7413 0.2610 0.3310; 0.2451 0.7665 0.3305; 0.2944 0.3183 0.2729; 0.7989 0.8127 0.2728", "Zr": "0.4930 0.5088 0.6995; 0.4909 0.0081 0.6194; 0.4908 0.5082 0.5398; 0.4909 0.0082 0.4603; 0.4914 0.5085 0.3807; 0.4935 0.0091 0.3005", "Hf": "0.9921 0.0077 0.6978; 0.9904 0.5084 0.6191; 0.9908 0.0083 0.5397; 0.9908 0.5082 0.4604; 0.9909 0.0088 0.3809; 0.9926 0.5080 0.3023"}}, "notes_on_the_results": {"doubts": ["The first empty level of the film lies so near the vacuum's that it may be a state of the vacuum.", "Any faces with which it leaves its phase are passed over, so its faces needn't be those that it has at other thicknesses.", "The bare film that its change counts from is only metastable, 0.13 J/m² over one that has left the phase, in r²SCAN+rVV10.", "No barrier towards the lower film was calculated, so this one may only rest on a shoulder on the way there."]}, "run_times": ["a crystal's r²SCAN+rVV10 relaxation in VASP, with steps from PET-MAD, 6 runs (12 to 24 atoms): 246 to 776 s each on 16 vCPUs (AMD EPYC, Intel Xeon).", "a search of the faces with the learned potential PET-MAD, 5 runs (36 to 52 atoms): 181 to 503 s each on 16 vCPUs (AMD EPYC, Intel Xeon).", "a film's r²SCAN+rVV10 relaxation in VASP, with steps from PET-MAD, 8 runs (36 to 52 atoms): 413 to 2,213 s each on 16 vCPUs (AMD EPYC, Intel Xeon).", "relaxations with the learned potential PET-MAD, 5 runs (36 to 52 atoms): 46 to 72 s each on 8 vCPUs (AMD EPYC, Intel Xeon).", "a film's single points in VASP, in r²SCAN+rVV10, r²SCAN, PBEsol and the LDA, with Bader's charges by critic2, 2 runs (36 to 52 atoms): 443 to 799 s each on 16 vCPUs (AMD EPYC, Intel Xeon).", "a film's one-shot HSE06 single point in VASP, after one in r²SCAN+rVV10, 2 runs (36 to 52 atoms): 294 to 641 s each on 16 vCPUs (AMD EPYC, Intel Xeon).", "a film's HSE06 single point in VASP, after one in r²SCAN+rVV10, 2 runs (36 to 52 atoms): 1,664 to 4,205 s each on 32 vCPUs (AMD EPYC).", "a crystal's single points in VASP, in r²SCAN+rVV10, r²SCAN, PBEsol and the LDA, with Bader's charges by critic2 (12 atoms): 248 s on 8 vCPUs (AMD EPYC).", "a crystal's one-shot HSE06 single point in VASP, after one in r²SCAN+rVV10, 3 runs (12 atoms): 81 to 210 s each on 8 vCPUs (AMD EPYC, Intel Xeon).", "a crystal's HSE06 single point in VASP, after one in r²SCAN+rVV10 (12 atoms): 675 s on 16 vCPUs (Intel Xeon).", "a crystal's single points in VASP, in r²SCAN+rVV10, r²SCAN, PBEsol and the LDA, with Bader's charges by critic2, 2 runs (12 atoms): 173 to 322 s each on 16 vCPUs (AMD EPYC).", "a crystal's HSE06 single point in VASP, after one in r²SCAN+rVV10, 2 runs (12 atoms): 929 to 1,225 s each on 32 vCPUs (AMD EPYC).", "a molecule's r²SCAN+rVV10 relaxation in VASP, and its single points in the other functionals (4 atoms): 344 s on 16 vCPUs (Intel Xeon)."]}